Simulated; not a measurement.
{"property": "binding energies and charge levels of a defect pair", "host": "zinc-blende GaP", "formula": "GaP", "space_group": "F-43m", "defect": "an interstitial H next to an interstitial H", "symbol": "H_i–H_i", "method": "The defects' values and the gaps are calculated by DFT, and not measured. The main ones are the hybrid HSE06's, with r²SCAN's beside them where those were obtained. The program is the DFT code, a plane-wave PAW code, at 420 eV, with one mean-value k-point in each supercell. In every functional the cell is held at r²SCAN's lattice, and the host's sites and the distances between them are r²SCAN's. At each charge r²SCAN relaxed many starts in the small cell (sites, bonds made or broken, spins and random moves), and the best of those in the main cell. HSE06 then relaxed the best few at the charges that might be stable, with further starts where a carrier might settle on one atom. In the main cell the lowest states' energies add r²SCAN's change from that k-point to a 2×2×2 mesh. Charged cells have Kumagai and Oba's correction (Phys. Rev. B 89, 195205), by our own code, with the static permittivity. Band edges are the perfect crystal's in the same functional, a hybrid's from a coarse mesh plus r²SCAN's change to a fine one, and they aren't shifted to the measured gap. As a check of the size, r²SCAN's lowest structures were relaxed again in the large cell. There is no spin–orbit coupling, dispersion term or vibrational energy. Each run's spin is collinear and fixed. Open shells with no net spin were tried only on dangling bonds in a covalent crystal, or where some moments had turned over by themselves. Holes on separate anions were mostly tried only with parallel spins, so their net spin is undecided.", "known_error": "Against 60 measured levels of pairs, most of them in Si and none a deep one in an oxide, this method's HSE06 missed by 0.09 eV on average and by at most 0.42, so close levels or spins may be in the wrong order, and 14 of the 60 came out metastable or at or beyond a band's edge. Against 18 measured binding energies HSE06 missed by 0.21 eV on average and by at most 0.74, nearly always binding too strongly. Other functionals' values weren't checked against measurements. Levels in wide-gap oxides and nitrides are probably less sure, since they move with the share of exact exchange. The large cell moved about 95% of r²SCAN's levels and bindings by 0.09 eV or less, though it tends to move a layered host's further. Searching 61 defects again, with three times the random moves, found a lower state in HSE06 for 5 of them, by 0.2 to 0.5 eV, and at 7 of 183 stable charges.", "definitions": "The two parts are nearest neighbours of their kinds of site, and an interstitial lies beside its partner or on an atom beside it. A binding energy is the separate parts' energy less the pair's, so it's positive where they attract. At a fixed charge the parts share it in the cheapest way that their counted states allow, which may leave a hole (h⁺) or an electron (e⁻) to the crystal. At a given Fermi level each has its own stable charge, and electrons come and go at that level. A neutral defect is the lowest of its neutral state and its charged ones with their carriers given to the crystal, at the band's edge or self-trapped. Each charge has the lowest sites, shape and spin that were found for it, so a level may join states on unlike sites. Levels are thermodynamic. Stable charges, structures and unlabelled values are HSE06's. A level at or just beyond an edge is of a localised state, and may lie inside the real gap, above all where HSE06's is too narrow. Another functional's values are for the same charges, from its own valence band, and may lie outside its own gap. They're left out where no such state was obtained in it, or its lowest isn't counted. A state isn't counted if a carrier has over 30% of its weight spread on the far half of the atoms, so shallow, hydrogen-like levels are missing, and such a donor or acceptor shows as charged across the gap. Nor is one in which the host breaks down at an extreme charge, by joining its anions with more holes than the parts bring or by further atoms leaving their sites, though most that have a milder charge's shape do count, as do most pairs with v_O at +2. Such states weren't searched in full. A state's energy is its cell's less the perfect cell's, with its electrons exchanged at the valence band's top and no reservoir for its atoms. Its nearest atoms are in Å from its middle. An atom's moment is the spin in its share of the cell, which can be a neighbour's dangling bond's. A small v is a vacancy.", "notes_with_values_in_HSE06_unless_they_name_another_method": [], "band_gap_eV": {"HSE06": 2.24, "r2SCAN": 1.84}, "binding_energies": {"at_fixed_charge": [{"reaction": "H_i(-1) + H_i(+1) → H_i–H_i(0)", "binding_eV": {"HSE06": 2.26, "r2SCAN": 2.2, "r2SCAN_in_the_large_cell": 2.2}}], "by_fermi_level_in_HSE06": [{"fermi_level": "the valence band's top", "reaction": "H_i(+1) + H_i(+1) + 2 e⁻ → H_i–H_i(0)", "binding_eV": {"HSE06": -0.32}}, {"fermi_level": "mid-gap", "reaction": "H_i(+1) + H_i(+1) + 2 e⁻ → H_i–H_i(0)", "binding_eV": {"HSE06": 1.92}}, {"fermi_level": "the conduction band's bottom", "reaction": "H_i(-1) + H_i(-1) → H_i–H_i(0) + 2 e⁻", "binding_eV": {"HSE06": 0.37}}], "between_neutral_defects_in_HSE06": {"binding_eV": {"HSE06": 2.93}, "with_their_carriers_in_the_crystal": []}}, "stable_charges_in_HSE06": [0], "charge_transition_levels": [], "levels_at_or_just_beyond_an_edge_in_HSE06": [{"transition": "(+2/0)", "above_valence_band_eV": {"HSE06": 0.0, "r2SCAN": -0.24, "r2SCAN_in_the_large_cell": -0.23}, "below_conduction_band_in_HSE06_eV": 2.24}], "parts_alone": {"H_i": {"stable_charges_in_HSE06": [1, -1], "charge_transition_levels": [{"transition": "(+1/-1)", "above_valence_band_eV": {"HSE06": 1.29, "r2SCAN": 1.02, "r2SCAN_in_the_large_cell": 1.03}, "below_conduction_band_in_HSE06_eV": 0.95}], "levels_of_metastable_charges_between": [{"transition": "(+1/0)", "above_valence_band_eV": {"HSE06": 1.62, "r2SCAN": 1.31, "r2SCAN_in_the_large_cell": 1.31}, "below_conduction_band_in_HSE06_eV": 0.61}, {"transition": "(0/-1)", "above_valence_band_eV": {"HSE06": 0.96, "r2SCAN": 0.74, "r2SCAN_in_the_large_cell": 0.74}, "below_conduction_band_in_HSE06_eV": 1.28}]}}, "states": [{"method": "HSE06, with r²SCAN's change to the finer mesh in its energy", "charge": 2, "stable_for_fermi_levels_eV": null, "net_spin_μB": 0, "structure": "One H lies between the sites, with 1 P at 1.42 Å. One H lies between the sites, with 1 P at 1.42 Å. Those two atoms are 2.94 Å apart. Of the host's other atoms, these have drawn apart: P–Ga from 2.36 to 3.29 Å and P–Ga from 2.36 to 3.31 Å.", "energy_eV": {"HSE06": -30.507}, "of_which_Kumagai_Oba_correction_eV": 0.444}, {"method": "HSE06, with r²SCAN's change to the finer mesh in its energy", "charge": 1, "stable_for_fermi_levels_eV": null, "net_spin_μB": 1, "structure": "One H lies between the sites, with 1 P at 1.42 Å. One H lies between the sites, with 1 P at 1.55 Å and 1 Ga at 1.73 Å. Those two atoms are 3.07 Å apart. Of the host's other atoms, these have drawn apart: P–Ga from 2.36 to 3.31 Å and P–Ga from 2.36 to 3.27 Å. Its largest moments, in μB, are 0.27 on P, 0.15 on H and 0.15 on Ga.", "energy_eV": {"HSE06": -29.091}, "of_which_Kumagai_Oba_correction_eV": 0.117}, {"method": "HSE06, with r²SCAN's change to the finer mesh in its energy", "charge": 0, "stable_for_fermi_levels_eV": [0.0, 2.24], "net_spin_μB": 0, "structure": "One H lies between the sites, with 1 H at 0.75 Å, 2 Ga at 2.21 to 2.23 Å and 1 P at 2.36 Å. One H lies between the sites, with 1 H at 0.75 Å, 3 Ga at 2.22 to 2.63 Å and 1 P at 2.36 Å. Those two atoms are 0.75 Å apart.", "energy_eV": {"HSE06": -30.512}, "of_which_Kumagai_Oba_correction_eV": 0, "nearest_atoms": ["H -0.37 -0.01 0.02", "H 0.37 0.01 -0.02", "Ga -1.38 -1.40 1.40", "Ga 1.38 1.39 1.40", "Ga 1.38 -1.41 -1.40", "Ga -1.38 1.39 -1.40", "P 2.73 -0.01 0.00", "P -2.74 0.00 0.00", "P 0.00 -0.01 -2.75", "P 0.00 2.74 0.00", "P 0.00 0.00 2.75", "P 0.00 -2.75 0.00"]}], "search": {"charges_tried": [-2, -1, 0, 1, 2, 3, 4], "r2SCAN_relaxations_in_the_small_cell": 381, "r2SCAN_relaxations_in_the_main_cell": 36, "HSE06_relaxations": 5}, "host_crystal": {"lattice": "relaxed in r²SCAN", "primitive_cell_Å": ["2.7255 -2.7255 0.0000", "-2.7255 0.0000 -2.7255", "2.7255 2.7255 0.0000"], "atoms_Å": ["Ga 0.0000 0.0000 0.0000", "P 1.3628 -1.3628 -1.3627"], "static_permittivity_in_r2SCAN_xx_yy_zz": [11.4, 11.4, 11.4], "supercells": {"small": {"atoms": 64, "nearest_image_Å": 10.9}, "main": {"atoms": 216, "nearest_image_Å": 16.4, "matrix": [[-3, -6, -3], [-3, 0, 3], [-3, 0, -3]], "k_point": [0.23, -0.23, -0.25]}, "large": {"atoms": 512, "nearest_image_Å": 21.8}}}, "run_times": ["search of many r²SCAN relaxations, four at a time, in the small cell, 9 runs (65 to 66 atoms): 862 to 1,840 s each on 16 vCPUs (AMD EPYC).", "r²SCAN relaxation, in the main cell, 37 runs: 4 to 14 s each on one H100.", "HSE06 band edges, in the primitive cell (2 atoms): 6 s on 32 vCPUs (AMD EPYC).", "r²SCAN band edges, in the primitive cell, 2 runs (2 atoms): 5 to 24 s each on 32 vCPUs (AMD EPYC).", "HSE06 relaxation, in the main cell, 6 runs: 10 to 41 s each on one H100.", "r²SCAN single point, in the main cell on 2×2×2 k-points, 19 runs: 7 to 13 s each on one H100.", "r²SCAN single point, in the main cell, 5 runs: 4 to 6 s each on one H100.", "r²SCAN relaxation, in the large cell, 3 runs: 11 to 17 s each on one H100."]}